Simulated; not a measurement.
{"material": "amorphous In₀.₆Si₀.₄O₁.₄₆N₀.₁₆ on 4H-SiC", "family": "amorphous insulators on GaN and silicon carbide", "design": {"channel": "4H-SiC", "host": "In", "guest": "Si", "share": 0.4, "nitrogen": 0.1}, "what": "one periodic stack of amorphous In₀.₆Si₀.₄O₁.₄₆N₀.₁₆ and 4H-SiC(0001), with two interfaces", "formula": "In26C120H24N8O73Si137", "method": "Quenched from the melt with the learned potential PET-MAD, and partly relaxed in r²SCAN with the channel's inner planes held. The barriers use this stack's line-up, HSE06 edges for the channel, and dielectric-dependent PBE0 edges for the vibrating glass. The channel is two mirrored halves, whose backs are capped with hydrogen and face each other across a gap.", "check_against_measurements": {"summary": "Barriers for holes were compared with 18 photoemission values from three groups, mostly of simple oxides on GaN. A change of insulator within one group's values was 0.63 eV off, against 1.03 eV for predicting no change, but among the metal oxides alone it was hardly better than predicting no change. Barriers for electrons failed the same check (1.6 eV off, no better than no change), and oxynitrides, the interface's own dipole and the other properties are unchecked.", "properties": {"barrier for holes": {"bar": "missed, with an error in a change of 0.63 eV, where 0.5 was allowed and predicting no change gives 1.03", "least_change_taken_as_resolved": "0.65 eV"}}, "failed": {"barrier for electrons": "an error in a change of 1.63 eV, against a bar of 0.50 and 1.60 for predicting no change"}}, "caveats": ["By our own rule, a cell is partly crystallised if its cations' strongest Bragg peak is over half a perfect crystal's. Glassy ones have 0.15 to 0.4 of it, and some lie between.", "The hybrid's gaps of these glasses can miss those of real films by about 2 eV either way. Silica's is 9.9 eV against a measured 8.9 (Afanas'ev and Stesmans, 2000), and MgO's barriers on GaN are 2.3 eV for holes and 0.1 for electrons, against a measured 1.2 and 2.8 (Supardan and colleagues, 2019)."], "caution": "Some of these results are doubtful; see the notes after them.", "quench_ps": 13.8, "partly_crystallised": false, "strongest_bragg_peak_of_the_cations": 0.252, "barriers_ev": {"electrons": -2.193, "holes": 2.859}, "r2scan_gap_at_one_k_point_ev": 0.379, "largest_force_left_ev_angstrom": 0.063, "structure_from_learned_potential": {"lattice_angstrom": [[9.228, 5.328, 0.0], [-9.228, 5.328, 0.0], [0.0, 0.0, 46.484]], "sites_fractional": [["Si", 0.9992, 0.5003, 0.59], ["Si", 0.1612, 0.8343, 0.5899], ["Si", 0.9988, 0.0028, 0.5898], ["Si", 0.1645, 0.3356, 0.588], ["Si", 0.326, 0.6679, 0.5887], ["Si", 0.3272, 0.1705, 0.5923], ["Si", 0.4968, 0.5073, 0.5895], ["Si", 0.6661, 0.8354, 0.5907], ["Si", 0.4955, 0.002, 0.5919], ["Si", 0.6648, 0.3307, 0.59], ["Si", 0.8292, 0.6672, 0.5898], ["Si", 0.8343, 0.1699, 0.5898], ["C", 0.1606, 0.6675, 0.5755], ["C", 0.3308, 0.004, 0.5776], ["C", 0.1653, 0.1688, 0.5759], ["C", 0.3306, 0.5024, 0.5753], ["C", 0.4984, 0.836, 0.5773], ["C", 0.4973, 0.3357, 0.5776], ["C", 0.6651, 0.67, 0.5756], ["C", 0.8308, 0.0019, 0.5765], ["C", 0.6643, 0.1648, 0.5768], ["C", 0.8319, 0.5002, 0.5769], ["C", 0.9956, 0.8341, 0.5759], ["C", 0.9977, 0.3356, 0.5749], ["Si", 0.165, 0.6664, 0.5354], ["Si", 0.3332, 0.0013, 0.5364], ["Si", 0.1669, 0.1667, 0.5356], ["Si", 0.3331, 0.5004, 0.5352], ["Si", 0.5002, 0.8344, 0.5361], ["Si", 0.4991, 0.3334, 0.5363], ["Si", 0.6666, 0.6676, 0.5355], ["Si", 0.8326, 0.0001, 0.5358], ["Si", 0.666, 0.1657, 0.536], ["Si", 0.8334, 0.5002, 0.5359], ["Si", 0.999, 0.8333, 0.5357], ["Si", 0.9994, 0.3338, 0.535], ["C", 0.1667, 0.5, 0.5219], ["C", 0.3333, 0.8333, 0.5219], ["C", 0.1667, 1.0, 0.5219], ["C", 0.3333, 0.3333, 0.5219], ["C", 0.5, 0.6667, 0.5219], ["C", 0.5, 0.1667, 0.5219], ["C", 0.6667, 0.5, 0.5219], ["C", 0.8333, 0.8333, 0.5219], ["C", 0.6667, 1.0, 0.5219], ["C", 0.8333, 0.3333, 0.5219], ["C", 0.0, 0.6667, 0.5219], ["C", 0.0, 0.1667, 0.5219], ["Si", 0.1667, 0.5, 0.4812], ["Si", 0.3333, 0.8333, 0.4812], ["Si", 0.1667, 1.0, 0.4812], ["Si", 0.3333, 0.3333, 0.4812], ["Si", 0.5, 0.6667, 0.4812], ["Si", 0.5, 0.1667, 0.4812], ["Si", 0.6667, 0.5, 0.4812], ["Si", 0.8333, 0.8333, 0.4812], ["Si", 0.6667, 1.0, 0.4812], ["Si", 0.8333, 0.3333, 0.4812], ["Si", 0.0, 0.6667, 0.4812], ["Si", 0.0, 0.1667, 0.4812], ["C", 0.1667, 0.6667, 0.4676], ["C", 0.3333, 0.0, 0.4676], ["C", 0.1667, 0.1667, 0.4676], ["C", 0.3333, 0.5, 0.4676], ["C", 0.5, 0.8333, 0.4676], ["C", 0.5, 0.3333, 0.4676], ["C", 0.6667, 0.6667, 0.4676], ["C", 0.8333, 0.0, 0.4676], ["C", 0.6667, 0.1667, 0.4676], ["C", 0.8333, 0.5, 0.4676], ["C", 0.0, 0.8333, 0.4676], ["C", 0.0, 0.3333, 0.4676], ["Si", 0.1667, 0.6667, 0.427], ["Si", 0.3333, 0.0, 0.427], ["Si", 0.1667, 0.1667, 0.427], ["Si", 0.3333, 0.5, 0.427], ["Si", 0.5, 0.8333, 0.427], ["Si", 0.5, 0.3333, 0.427], ["Si", 0.6667, 0.6667, 0.427], ["Si", 0.8333, 0.0, 0.427], ["Si", 0.6667, 0.1667, 0.427], ["Si", 0.8333, 0.5, 0.427], ["Si", 0.0, 0.8333, 0.427], ["Si", 0.0, 0.3333, 0.427], ["C", 1.0, 0.5, 0.4136], ["C", 0.1667, 0.8333, 0.4136], ["C", 0.0, 0.0, 0.4136], ["C", 0.1667, 0.3333, 0.4136], ["C", 0.3333, 0.6667, 0.4136], ["C", 0.3333, 0.1667, 0.4136], ["C", 0.5, 0.5, 0.4136], ["C", 0.6667, 0.8333, 0.4136], ["C", 0.5, 1.0, 0.4136], ["C", 0.6667, 0.3333, 0.4136], ["C", 0.8333, 0.6667, 0.4136], ["C", 0.8333, 0.1667, 0.4136], ["Si", 1.0, 0.5, 0.3729], ["Si", 0.1667, 0.8333, 0.3729], ["Si", 0.0, 0.0, 0.3729], ["Si", 0.1667, 0.3333, 0.3729], ["Si", 0.3333, 0.6667, 0.3729], ["Si", 0.3333, 0.1667, 0.3729], ["Si", 0.5, 0.5, 0.3729], ["Si", 0.6667, 0.8333, 0.3729], ["Si", 0.5, 1.0, 0.3729], ["Si", 0.6667, 0.3333, 0.3729], ["Si", 0.8333, 0.6667, 0.3729], ["Si", 0.8333, 0.1667, 0.3729], ["C", 0.1667, 0.6667, 0.3593], ["C", 0.3333, 0.0, 0.3593], ["C", 0.1667, 0.1667, 0.3593], ["C", 0.3333, 0.5, 0.3593], ["C", 0.5, 0.8333, 0.3593], ["C", 0.5, 0.3333, 0.3593], ["C", 0.6667, 0.6667, 0.3593], ["C", 0.8333, 0.0, 0.3593], ["C", 0.6667, 0.1667, 0.3593], ["C", 0.8333, 0.5, 0.3593], ["C", 0.0, 0.8333, 0.3593], ["C", 0.0, 0.3333, 0.3593], ["H", 0.1667, 0.6667, 0.3363], ["H", 0.3333, 0.0, 0.3363], ["H", 0.1667, 0.1667, 0.3363], ["H", 0.3333, 0.5, 0.3363], ["H", 0.5, 0.8333, 0.3363], ["H", 0.5, 0.3333, 0.3363], ["H", 0.6667, 0.6667, 0.3363], ["H", 0.8333, 0.0, 0.3363], ["H", 0.6667, 0.1667, 0.3363], ["H", 0.8333, 0.5, 0.3363], ["H", 0.0, 0.8333, 0.3363], ["H", 0.0, 0.3333, 0.3363], ["Si", 0.0011, 0.4981, 0.9996], ["Si", 0.169, 0.8394, 0.9988], ["Si", 0.9973, 0.003, 0.9984], ["Si", 0.1643, 0.3345, 0.9993], ["Si", 0.3348, 0.6715, 0.0009], ["Si", 0.3348, 0.1673, 0.9979], ["Si", 0.5035, 0.5049, 0.9991], ["Si", 0.6685, 0.8324, 0.9999], ["Si", 0.5054, 0.002, 0.0007], ["Si", 0.6678, 0.3358, 0.9985], ["Si", 0.842, 0.6693, 0.0004], ["Si", 0.834, 0.1708, 0.0019], ["C", 0.1657, 0.6694, 0.0128], ["C", 0.3359, 0.0016, 0.0133], ["C", 0.1666, 0.1682, 0.012], ["C", 0.3341, 0.5017, 0.0126], ["C", 0.5038, 0.8337, 0.0141], ["C", 0.5003, 0.3363, 0.0123], ["C", 0.6716, 0.6683, 0.0132], ["C", 0.8319, 0.0003, 0.0134], ["C", 0.6675, 0.1708, 0.0143], ["C", 0.8361, 0.5005, 0.0132], ["C", 0.0034, 0.8392, 0.0132], ["C", 0.0023, 0.3359, 0.0148], ["Si", 0.1661, 0.6673, 0.0538], ["Si", 0.3336, 0.0004, 0.0537], ["Si", 0.1666, 0.1667, 0.0532], ["Si", 0.3334, 0.4998, 0.0537], ["Si", 0.501, 0.8335, 0.0544], ["Si", 0.4999, 0.3337, 0.0533], ["Si", 0.6675, 0.6668, 0.0539], ["Si", 0.8329, 0.9996, 0.054], ["Si", 0.6665, 0.1678, 0.0542], ["Si", 0.8337, 0.4996, 0.0538], ["Si", 0.001, 0.8348, 0.0538], ["Si", 0.0006, 0.3341, 0.0545], ["C", 0.1667, 0.5, 0.0676], ["C", 0.3333, 0.8333, 0.0676], ["C", 0.1667, 1.0, 0.0676], ["C", 0.3333, 0.3333, 0.0676], ["C", 0.5, 0.6667, 0.0676], ["C", 0.5, 0.1667, 0.0676], ["C", 0.6667, 0.5, 0.0676], ["C", 0.8333, 0.8333, 0.0676], ["C", 0.6667, 1.0, 0.0676], ["C", 0.8333, 0.3333, 0.0676], ["C", 0.0, 0.6667, 0.0676], ["C", 0.0, 0.1667, 0.0676], ["Si", 0.1667, 0.5, 0.1083], ["Si", 0.3333, 0.8333, 0.1083], ["Si", 0.1667, 1.0, 0.1083], ["Si", 0.3333, 0.3333, 0.1083], ["Si", 0.5, 0.6667, 0.1083], ["Si", 0.5, 0.1667, 0.1083], ["Si", 0.6667, 0.5, 0.1083], ["Si", 0.8333, 0.8333, 0.1083], ["Si", 0.6667, 1.0, 0.1083], ["Si", 0.8333, 0.3333, 0.1083], ["Si", 0.0, 0.6667, 0.1083], ["Si", 0.0, 0.1667, 0.1083], ["C", 0.1667, 0.6667, 0.1219], ["C", 0.3333, 0.0, 0.1219], ["C", 0.1667, 0.1667, 0.1219], ["C", 0.3333, 0.5, 0.1219], ["C", 0.5, 0.8333, 0.1219], ["C", 0.5, 0.3333, 0.1219], ["C", 0.6667, 0.6667, 0.1219], ["C", 0.8333, 0.0, 0.1219], ["C", 0.6667, 0.1667, 0.1219], ["C", 0.8333, 0.5, 0.1219], ["C", 0.0, 0.8333, 0.1219], ["C", 0.0, 0.3333, 0.1219], ["Si", 0.1667, 0.6667, 0.1625], ["Si", 0.3333, 0.0, 0.1625], ["Si", 0.1667, 0.1667, 0.1625], ["Si", 0.3333, 0.5, 0.1625], ["Si", 0.5, 0.8333, 0.1625], ["Si", 0.5, 0.3333, 0.1625], ["Si", 0.6667, 0.6667, 0.1625], ["Si", 0.8333, 0.0, 0.1625], ["Si", 0.6667, 0.1667, 0.1625], ["Si", 0.8333, 0.5, 0.1625], ["Si", 0.0, 0.8333, 0.1625], ["Si", 0.0, 0.3333, 0.1625], ["C", 1.0, 0.5, 0.1759], ["C", 0.1667, 0.8333, 0.1759], ["C", 0.0, 0.0, 0.1759], ["C", 0.1667, 0.3333, 0.1759], ["C", 0.3333, 0.6667, 0.1759], ["C", 0.3333, 0.1667, 0.1759], ["C", 0.5, 0.5, 0.1759], ["C", 0.6667, 0.8333, 0.1759], ["C", 0.5, 1.0, 0.1759], ["C", 0.6667, 0.3333, 0.1759], ["C", 0.8333, 0.6667, 0.1759], ["C", 0.8333, 0.1667, 0.1759], ["Si", 1.0, 0.5, 0.2167], ["Si", 0.1667, 0.8333, 0.2167], ["Si", 0.0, 0.0, 0.2167], ["Si", 0.1667, 0.3333, 0.2167], ["Si", 0.3333, 0.6667, 0.2167], ["Si", 0.3333, 0.1667, 0.2167], ["Si", 0.5, 0.5, 0.2167], ["Si", 0.6667, 0.8333, 0.2167], ["Si", 0.5, 1.0, 0.2167], ["Si", 0.6667, 0.3333, 0.2167], ["Si", 0.8333, 0.6667, 0.2167], ["Si", 0.8333, 0.1667, 0.2167], ["C", 0.1667, 0.6667, 0.2302], ["C", 0.3333, 0.0, 0.2302], ["C", 0.1667, 0.1667, 0.2302], ["C", 0.3333, 0.5, 0.2302], ["C", 0.5, 0.8333, 0.2302], ["C", 0.5, 0.3333, 0.2302], ["C", 0.6667, 0.6667, 0.2302], ["C", 0.8333, 0.0, 0.2302], ["C", 0.6667, 0.1667, 0.2302], ["C", 0.8333, 0.5, 0.2302], ["C", 0.0, 0.8333, 0.2302], ["C", 0.0, 0.3333, 0.2302], ["H", 0.1667, 0.6667, 0.2532], ["H", 0.3333, 0.0, 0.2532], ["H", 0.1667, 0.1667, 0.2532], ["H", 0.3333, 0.5, 0.2532], ["H", 0.5, 0.8333, 0.2532], ["H", 0.5, 0.3333, 0.2532], ["H", 0.6667, 0.6667, 0.2532], ["H", 0.8333, 0.0, 0.2532], ["H", 0.6667, 0.1667, 0.2532], ["H", 0.8333, 0.5, 0.2532], ["H", 0.0, 0.8333, 0.2532], ["H", 0.0, 0.3333, 0.2532], ["In", 0.7429, 0.2315, 0.7665], ["Si", 0.2388, 0.8208, 0.8194], ["O", 0.4642, 0.6953, 0.756], ["N", 0.9788, 0.7701, 0.6795], ["In", 0.7695, 0.4973, 0.9336], ["In", 0.0363, 0.6044, 0.7385], ["O", 0.0748, 0.0127, 0.8286], ["O", 0.517, 0.9959, 0.9664], ["O", 0.6706, 0.8339, 0.6266], ["O", 0.3079, 0.6669, 0.6228], ["Si", 0.066, 0.3988, 0.9431], ["N", 0.1485, 0.1297, 0.6837], ["O", 0.8652, 0.6721, 0.9655], ["O", 0.7754, 0.7258, 0.8451], ["O", 0.8932, 0.4456, 0.7717], ["O", 0.9554, 0.592, 0.9064], ["Si", 0.3022, 0.176, 0.6632], ["O", 0.3487, 0.7564, 0.8135], ["O", 0.3189, 0.8105, 0.9167], ["Si", 0.18, 0.4757, 0.69], ["O", 0.3474, 0.1995, 0.7431], ["O", 0.5652, 0.7402, 0.6919], ["O", 0.7572, 0.9557, 0.7482], ["O", 0.507, 0.5353, 0.8274], ["In", 0.9963, 0.8505, 0.9378], ["Si", 0.0087, 0.3318, 0.6381], ["O", 0.815, 0.6575, 0.625], ["Si", 0.9298, 0.0821, 0.7526], ["Si", 0.5992, 0.6717, 0.9417], ["In", 0.3712, 0.0132, 0.9412], ["In", 0.3553, 0.0175, 0.7526], ["O", 0.5474, 0.0178, 0.7471], ["O", 0.2714, 0.8912, 0.8517], ["In", 0.7844, 0.0468, 0.9363], ["O", 0.7135, 0.3444, 0.8995], ["In", 0.1459, 0.7501, 0.8875], ["O", 0.1494, 0.8418, 0.741], ["In", 0.5442, 0.908, 0.7883], ["O", 0.6698, 0.3409, 0.9639], ["N", 0.6402, 0.1269, 0.8032], ["O", 0.6864, 0.579, 0.6816], ["N", 0.0895, 0.9202, 0.8946], ["O", 0.1624, 0.3975, 0.8225], ["Si", 0.5912, 0.1772, 0.8942], ["Si", 0.4566, 0.996, 0.6618], ["O", 0.9577, 0.2922, 0.9177], ["N", 0.6602, 0.3864, 0.8319], ["O", 0.3015, 0.4077, 0.77], ["O", 0.7833, 0.9293, 0.902], ["In", 0.0433, 0.8815, 0.7899], ["O", 0.4939, 0.0086, 0.6272], ["O", 0.8562, 0.0069, 0.6816], ["O", 0.601, 0.0675, 0.6812], ["O", 0.8541, 0.0488, 0.8495], ["O", 0.3147, 0.1825, 0.6276], ["In", 0.3188, 0.5834, 0.8445], ["In", 0.4722, 0.7135, 0.6504], ["O", 0.6667, 0.32, 0.6247], ["In", 0.2704, 0.0777, 0.8664], ["O", 0.1699, 0.8519, 0.9632], ["O", 0.2764, 0.9497, 0.7954], ["O", 0.0068, 0.4818, 0.6268], ["In", 0.4747, 0.511, 0.6993], ["In", 0.6556, 0.9482, 0.7069], ["Si", 0.3073, 0.5461, 0.7538], ["O", 0.7123, 0.6539, 0.9218], ["O", 0.3616, 0.824, 0.6695], ["In", 0.8316, 0.5847, 0.8195], ["O", 0.538, 0.4848, 0.7416], ["In", 0.6547, 0.9697, 0.8724], ["O", 0.3182, 0.5161, 0.6702], ["In", 0.0461, 0.4856, 0.8041], ["In", 0.9201, 0.9148, 0.8697], ["O", 0.4387, 0.3319, 0.6738], ["In", 0.1351, 0.7198, 0.6591], ["Si", 0.6909, 0.2394, 0.8324], ["O", 0.1488, 0.3364, 0.623], ["O", 0.1944, 0.5263, 0.9231], ["Si", 0.6277, 0.7107, 0.832], ["O", 0.9748, 0.9969, 0.9632], ["O", 0.3335, 0.1592, 0.9635], ["O", 0.5171, 0.5338, 0.9639], ["O", 0.4233, 0.1347, 0.9019], ["O", 0.9818, 0.1807, 0.7236], ["O", 0.3453, 0.0529, 0.6716], ["N", 0.602, 0.1281, 0.8602], ["In", 0.0167, 0.1741, 0.8214], ["O", 0.1265, 0.5913, 0.6959], ["O", 0.4696, 0.3251, 0.7913], ["Si", 0.8341, 0.6509, 0.7008], ["O", 0.1516, 0.8349, 0.6241], ["O", 0.8609, 0.1953, 0.6251], ["O", 0.1455, 0.5756, 0.8656], ["O", 0.8341, 0.704, 0.7838], ["O", 0.6489, 0.7964, 0.802], ["O", 0.8752, 0.3368, 0.8381], ["Si", 0.4119, 0.3487, 0.7609], ["Si", 0.333, 0.6799, 0.932], ["N", 0.0333, 0.3214, 0.6747], ["O", 0.8462, 0.1872, 0.9677], ["O", 0.9374, 0.1823, 0.7798], ["O", 0.1812, 0.5764, 0.7648], ["O", 0.3641, 0.2709, 0.846], ["O", 0.3377, 0.6856, 0.9663], ["O", 0.8493, 0.525, 0.7163], ["O", 0.6692, 0.8217, 0.9632], ["O", 0.0014, 0.01, 0.6241], ["O", 0.0043, 0.4831, 0.964], ["In", 0.0718, 0.9413, 0.7115], ["O", 0.033, 0.0117, 0.7566], ["Si", 0.4965, 0.3706, 0.8251], ["In", 0.6247, 0.4571, 0.6451], ["In", 0.9358, 0.4103, 0.8831], ["O", 0.149, 0.3401, 0.9641], ["O", 0.5377, 0.7526, 0.8551], ["O", 0.4971, 0.5253, 0.6244], ["Si", 0.0066, 0.1591, 0.6887], ["In", 0.6799, 0.7146, 0.7581], ["O", 0.827, 0.7637, 0.7238], ["In", 0.8669, 0.8504, 0.6506], ["N", 0.0599, 0.6928, 0.8138], ["O", 0.4817, 0.6866, 0.9214], ["O", 0.2582, 0.4732, 0.7212], ["O", 0.62, 0.0625, 0.9128]]}, "structure_after_r2scan": {"lattice_angstrom": [[9.228, 5.328, 0.0], [-9.228, 5.328, 0.0], [0.0, 0.0, 46.484]], "sites_fractional": [["Si", 0.9997, 0.4971, 0.5897], ["Si", 0.1618, 0.8323, 0.5898], ["Si", 0.9999, 0.001, 0.5895], ["Si", 0.1657, 0.3327, 0.5876], ["Si", 0.3258, 0.6652, 0.5888], ["Si", 0.3288, 0.167, 0.5916], ["Si", 0.4976, 0.5043, 0.589], ["Si", 0.668, 0.8329, 0.5905], ["Si", 0.4973, 0.9989, 0.5916], ["Si", 0.6656, 0.327, 0.5895], ["Si", 0.8298, 0.6635, 0.589], ["Si", 0.8347, 0.1668, 0.5895], ["C", 0.1612, 0.6655, 0.5758], ["C", 0.332, 0.0011, 0.5777], ["C", 0.1667, 0.1667, 0.5759], ["C", 0.3311, 0.5006, 0.5755], ["C", 0.4987, 0.8328, 0.5776], ["C", 0.4983, 0.3334, 0.5776], ["C", 0.6658, 0.6673, 0.5755], ["C", 0.832, 0.9998, 0.5765], ["C", 0.665, 0.1617, 0.5766], ["C", 0.8327, 0.497, 0.5768], ["C", 0.9963, 0.832, 0.5759], ["C", 0.9986, 0.333, 0.575], ["Si", 0.165, 0.666, 0.5353], ["Si", 0.3333, 0.0006, 0.5362], ["Si", 0.167, 0.1664, 0.5354], ["Si", 0.3332, 0.5002, 0.5351], ["Si", 0.5002, 0.8336, 0.5361], ["Si", 0.4993, 0.3331, 0.5361], ["Si", 0.6667, 0.6672, 0.5353], ["Si", 0.8327, 0.9997, 0.5357], ["Si", 0.6661, 0.1651, 0.5357], ["Si", 0.8338, 0.4997, 0.5356], ["Si", 0.9991, 0.833, 0.5355], ["Si", 0.9995, 0.3335, 0.5349], ["C", 0.1667, 0.5, 0.5219], ["C", 0.3333, 0.8333, 0.5219], ["C", 0.1667, 1.0, 0.5219], ["C", 0.3333, 0.3333, 0.5219], ["C", 0.5, 0.6667, 0.5219], ["C", 0.5, 0.1667, 0.5219], ["C", 0.6667, 0.5, 0.5219], ["C", 0.8333, 0.8333, 0.5219], ["C", 0.6667, 1.0, 0.5219], ["C", 0.8333, 0.3333, 0.5219], ["C", 0.0, 0.6667, 0.5219], ["C", 0.0, 0.1667, 0.5219], ["Si", 0.1667, 0.5, 0.4812], ["Si", 0.3333, 0.8333, 0.4812], ["Si", 0.1667, 1.0, 0.4812], ["Si", 0.3333, 0.3333, 0.4812], ["Si", 0.5, 0.6667, 0.4812], ["Si", 0.5, 0.1667, 0.4812], ["Si", 0.6667, 0.5, 0.4812], ["Si", 0.8333, 0.8333, 0.4812], ["Si", 0.6667, 1.0, 0.4812], ["Si", 0.8333, 0.3333, 0.4812], ["Si", 0.0, 0.6667, 0.4812], ["Si", 0.0, 0.1667, 0.4812], ["C", 0.1667, 0.6667, 0.4676], ["C", 0.3333, 0.0, 0.4676], ["C", 0.1667, 0.1667, 0.4676], ["C", 0.3333, 0.5, 0.4676], ["C", 0.5, 0.8333, 0.4676], ["C", 0.5, 0.3333, 0.4676], ["C", 0.6667, 0.6667, 0.4676], ["C", 0.8333, 0.0, 0.4676], ["C", 0.6667, 0.1667, 0.4676], ["C", 0.8333, 0.5, 0.4676], ["C", 0.0, 0.8333, 0.4676], ["C", 0.0, 0.3333, 0.4676], ["Si", 0.1667, 0.6667, 0.427], ["Si", 0.3333, 0.0, 0.427], ["Si", 0.1667, 0.1667, 0.427], ["Si", 0.3333, 0.5, 0.427], ["Si", 0.5, 0.8333, 0.427], ["Si", 0.5, 0.3333, 0.427], ["Si", 0.6667, 0.6667, 0.427], ["Si", 0.8333, 0.0, 0.427], ["Si", 0.6667, 0.1667, 0.427], ["Si", 0.8333, 0.5, 0.427], ["Si", 0.0, 0.8333, 0.427], ["Si", 0.0, 0.3333, 0.427], ["C", 1.0, 0.5, 0.4136], ["C", 0.1667, 0.8333, 0.4136], ["C", 0.0, 0.0, 0.4136], ["C", 0.1667, 0.3333, 0.4136], ["C", 0.3333, 0.6667, 0.4136], ["C", 0.3333, 0.1667, 0.4136], ["C", 0.5, 0.5, 0.4136], ["C", 0.6667, 0.8333, 0.4136], ["C", 0.5, 1.0, 0.4136], ["C", 0.6667, 0.3333, 0.4136], ["C", 0.8333, 0.6667, 0.4136], ["C", 0.8333, 0.1667, 0.4136], ["Si", 1.0, 0.5, 0.3729], ["Si", 0.1667, 0.8333, 0.3729], ["Si", 0.0, 0.0, 0.3729], ["Si", 0.1667, 0.3333, 0.3729], ["Si", 0.3333, 0.6667, 0.3729], ["Si", 0.3333, 0.1667, 0.3729], ["Si", 0.5, 0.5, 0.3729], ["Si", 0.6667, 0.8333, 0.3729], ["Si", 0.5, 1.0, 0.3729], ["Si", 0.6667, 0.3333, 0.3729], ["Si", 0.8333, 0.6667, 0.3729], ["Si", 0.8333, 0.1667, 0.3729], ["C", 0.1667, 0.6667, 0.3593], ["C", 0.3333, 0.0, 0.3593], ["C", 0.1667, 0.1667, 0.3593], ["C", 0.3333, 0.5, 0.3593], ["C", 0.5, 0.8333, 0.3593], ["C", 0.5, 0.3333, 0.3593], ["C", 0.6667, 0.6667, 0.3593], ["C", 0.8333, 0.0, 0.3593], ["C", 0.6667, 0.1667, 0.3593], ["C", 0.8333, 0.5, 0.3593], ["C", 0.0, 0.8333, 0.3593], ["C", 0.0, 0.3333, 0.3593], ["H", 0.1667, 0.6667, 0.3363], ["H", 0.3333, 0.0, 0.3363], ["H", 0.1667, 0.1667, 0.3363], ["H", 0.3333, 0.5, 0.3363], ["H", 0.5, 0.8333, 0.3363], ["H", 0.5, 0.3333, 0.3363], ["H", 0.6667, 0.6667, 0.3363], ["H", 0.8333, 0.0, 0.3363], ["H", 0.6667, 0.1667, 0.3363], ["H", 0.8333, 0.5, 0.3363], ["H", 0.0, 0.8333, 0.3363], ["H", 0.0, 0.3333, 0.3363], ["Si", 0.001, 0.4956, 0.9997], ["Si", 0.1683, 0.8361, 0.9993], ["Si", 0.9982, 0.0017, 0.9988], ["Si", 0.1657, 0.3335, 0.0003], ["Si", 0.3355, 0.6696, 0.0015], ["Si", 0.3338, 0.166, 0.9983], ["Si", 0.5022, 0.5019, 0.9997], ["Si", 0.668, 0.8287, 0.9998], ["Si", 0.5059, 0.0002, 0.001], ["Si", 0.6667, 0.3332, 0.9986], ["Si", 0.8409, 0.6665, 0.9999], ["Si", 0.8337, 0.1693, 0.0015], ["C", 0.1658, 0.667, 0.0127], ["C", 0.3356, 0.9999, 0.0132], ["C", 0.1664, 0.1666, 0.0123], ["C", 0.3343, 0.5005, 0.0131], ["C", 0.5042, 0.832, 0.0141], ["C", 0.4997, 0.334, 0.0124], ["C", 0.6715, 0.6655, 0.0131], ["C", 0.8317, 0.9985, 0.0129], ["C", 0.6677, 0.1691, 0.0141], ["C", 0.8358, 0.4986, 0.0128], ["C", 0.0024, 0.8368, 0.0129], ["C", 0.0019, 0.3338, 0.0147], ["Si", 0.166, 0.6667, 0.0539], ["Si", 0.3336, 0.0, 0.0538], ["Si", 0.1665, 0.1664, 0.0535], ["Si", 0.3334, 0.4996, 0.054], ["Si", 0.5013, 0.8332, 0.0544], ["Si", 0.4997, 0.3332, 0.0534], ["Si", 0.6676, 0.6664, 0.054], ["Si", 0.8327, 0.9992, 0.054], ["Si", 0.6666, 0.1675, 0.0542], ["Si", 0.8336, 0.4993, 0.0538], ["Si", 0.0006, 0.8343, 0.0538], ["Si", 0.0003, 0.3337, 0.0546], ["C", 0.1667, 0.5, 0.0676], ["C", 0.3333, 0.8333, 0.0676], ["C", 0.1667, 1.0, 0.0676], ["C", 0.3333, 0.3333, 0.0676], ["C", 0.5, 0.6667, 0.0676], ["C", 0.5, 0.1667, 0.0676], ["C", 0.6667, 0.5, 0.0676], ["C", 0.8333, 0.8333, 0.0676], ["C", 0.6667, 1.0, 0.0676], ["C", 0.8333, 0.3333, 0.0676], ["C", 0.0, 0.6667, 0.0676], ["C", 0.0, 0.1667, 0.0676], ["Si", 0.1667, 0.5, 0.1083], ["Si", 0.3333, 0.8333, 0.1083], ["Si", 0.1667, 1.0, 0.1083], ["Si", 0.3333, 0.3333, 0.1083], ["Si", 0.5, 0.6667, 0.1083], ["Si", 0.5, 0.1667, 0.1083], ["Si", 0.6667, 0.5, 0.1083], ["Si", 0.8333, 0.8333, 0.1083], ["Si", 0.6667, 1.0, 0.1083], ["Si", 0.8333, 0.3333, 0.1083], ["Si", 0.0, 0.6667, 0.1083], ["Si", 0.0, 0.1667, 0.1083], ["C", 0.1667, 0.6667, 0.1219], ["C", 0.3333, 0.0, 0.1219], ["C", 0.1667, 0.1667, 0.1219], ["C", 0.3333, 0.5, 0.1219], ["C", 0.5, 0.8333, 0.1219], ["C", 0.5, 0.3333, 0.1219], ["C", 0.6667, 0.6667, 0.1219], ["C", 0.8333, 0.0, 0.1219], ["C", 0.6667, 0.1667, 0.1219], ["C", 0.8333, 0.5, 0.1219], ["C", 0.0, 0.8333, 0.1219], ["C", 0.0, 0.3333, 0.1219], ["Si", 0.1667, 0.6667, 0.1625], ["Si", 0.3333, 0.0, 0.1625], ["Si", 0.1667, 0.1667, 0.1625], ["Si", 0.3333, 0.5, 0.1625], ["Si", 0.5, 0.8333, 0.1625], ["Si", 0.5, 0.3333, 0.1625], ["Si", 0.6667, 0.6667, 0.1625], ["Si", 0.8333, 0.0, 0.1625], ["Si", 0.6667, 0.1667, 0.1625], ["Si", 0.8333, 0.5, 0.1625], ["Si", 0.0, 0.8333, 0.1625], ["Si", 0.0, 0.3333, 0.1625], ["C", 1.0, 0.5, 0.1759], ["C", 0.1667, 0.8333, 0.1759], ["C", 0.0, 0.0, 0.1759], ["C", 0.1667, 0.3333, 0.1759], ["C", 0.3333, 0.6667, 0.1759], ["C", 0.3333, 0.1667, 0.1759], ["C", 0.5, 0.5, 0.1759], ["C", 0.6667, 0.8333, 0.1759], ["C", 0.5, 1.0, 0.1759], ["C", 0.6667, 0.3333, 0.1759], ["C", 0.8333, 0.6667, 0.1759], ["C", 0.8333, 0.1667, 0.1759], ["Si", 1.0, 0.5, 0.2167], ["Si", 0.1667, 0.8333, 0.2167], ["Si", 0.0, 0.0, 0.2167], ["Si", 0.1667, 0.3333, 0.2167], ["Si", 0.3333, 0.6667, 0.2167], ["Si", 0.3333, 0.1667, 0.2167], ["Si", 0.5, 0.5, 0.2167], ["Si", 0.6667, 0.8333, 0.2167], ["Si", 0.5, 1.0, 0.2167], ["Si", 0.6667, 0.3333, 0.2167], ["Si", 0.8333, 0.6667, 0.2167], ["Si", 0.8333, 0.1667, 0.2167], ["C", 0.1667, 0.6667, 0.2302], ["C", 0.3333, 0.0, 0.2302], ["C", 0.1667, 0.1667, 0.2302], ["C", 0.3333, 0.5, 0.2302], ["C", 0.5, 0.8333, 0.2302], ["C", 0.5, 0.3333, 0.2302], ["C", 0.6667, 0.6667, 0.2302], ["C", 0.8333, 0.0, 0.2302], ["C", 0.6667, 0.1667, 0.2302], ["C", 0.8333, 0.5, 0.2302], ["C", 0.0, 0.8333, 0.2302], ["C", 0.0, 0.3333, 0.2302], ["H", 0.1667, 0.6667, 0.2532], ["H", 0.3333, 0.0, 0.2532], ["H", 0.1667, 0.1667, 0.2532], ["H", 0.3333, 0.5, 0.2532], ["H", 0.5, 0.8333, 0.2532], ["H", 0.5, 0.3333, 0.2532], ["H", 0.6667, 0.6667, 0.2532], ["H", 0.8333, 0.0, 0.2532], ["H", 0.6667, 0.1667, 0.2532], ["H", 0.8333, 0.5, 0.2532], ["H", 0.0, 0.8333, 0.2532], ["H", 0.0, 0.3333, 0.2532], ["In", 0.7489, 0.2033, 0.7685], ["Si", 0.2425, 0.7948, 0.8193], ["O", 0.4705, 0.6813, 0.7556], ["N", 0.9887, 0.7542, 0.6784], ["In", 0.7739, 0.4867, 0.9334], ["In", 0.0474, 0.59, 0.7376], ["O", 0.0704, 0.9888, 0.8258], ["O", 0.5165, 0.9933, 0.9666], ["O", 0.6755, 0.8297, 0.6265], ["O", 0.3058, 0.6616, 0.6233], ["Si", 0.0721, 0.3957, 0.944], ["N", 0.1567, 0.1175, 0.6835], ["O", 0.8646, 0.6683, 0.9646], ["O", 0.7856, 0.6983, 0.8444], ["O", 0.8954, 0.4181, 0.7723], ["O", 0.9533, 0.5759, 0.9037], ["Si", 0.3103, 0.1659, 0.6625], ["O", 0.3526, 0.7296, 0.8138], ["O", 0.3263, 0.8078, 0.917], ["Si", 0.1877, 0.4622, 0.6895], ["O", 0.3585, 0.1845, 0.7439], ["O", 0.5736, 0.7251, 0.6909], ["O", 0.7649, 0.9386, 0.7475], ["O", 0.5144, 0.5062, 0.8297], ["In", 0.9992, 0.8467, 0.9377], ["Si", 0.01, 0.3242, 0.6378], ["O", 0.8158, 0.6498, 0.6245], ["Si", 0.9383, 0.0641, 0.7516], ["Si", 0.599, 0.6597, 0.942], ["In", 0.3666, 0.0082, 0.9436], ["In", 0.3647, 0.0009, 0.7527], ["O", 0.5598, 0.0081, 0.7486], ["O", 0.2732, 0.8662, 0.8513], ["In", 0.8205, 0.041, 0.9378], ["O", 0.7278, 0.3215, 0.9009], ["In", 0.1523, 0.7291, 0.8883], ["O", 0.1618, 0.8285, 0.7401], ["In", 0.5491, 0.8791, 0.7888], ["O", 0.6662, 0.3357, 0.9639], ["N", 0.6496, 0.0944, 0.8051], ["O", 0.6954, 0.5605, 0.6818], ["N", 0.104, 0.9056, 0.8948], ["O", 0.1682, 0.3729, 0.8227], ["Si", 0.6095, 0.1525, 0.8968], ["Si", 0.4652, 0.987, 0.6618], ["O", 0.9758, 0.2825, 0.918], ["N", 0.6705, 0.3572, 0.832], ["O", 0.3133, 0.3947, 0.7701], ["O", 0.8205, 0.9187, 0.9033], ["In", 0.05, 0.8616, 0.7886], ["O", 0.4984, 0.0018, 0.6272], ["O", 0.8654, 0.9941, 0.6807], ["O", 0.6086, 0.0571, 0.6818], ["O", 0.8472, 0.0081, 0.8482], ["O", 0.3195, 0.1744, 0.6272], ["In", 0.3259, 0.5595, 0.8451], ["In", 0.4777, 0.7006, 0.6488], ["O", 0.6688, 0.3127, 0.6242], ["In", 0.2961, 0.0573, 0.8697], ["O", 0.1677, 0.8459, 0.9632], ["O", 0.2808, 0.9226, 0.7949], ["O", 0.0095, 0.4772, 0.6274], ["In", 0.4847, 0.4996, 0.6985], ["In", 0.6678, 0.9335, 0.7047], ["Si", 0.3154, 0.5298, 0.7533], ["O", 0.6994, 0.6282, 0.921], ["O", 0.3723, 0.8153, 0.6698], ["In", 0.8362, 0.5564, 0.8173], ["O", 0.5468, 0.4711, 0.7414], ["In", 0.6666, 0.9386, 0.8759], ["O", 0.326, 0.505, 0.6699], ["In", 0.0556, 0.4621, 0.8034], ["In", 0.9369, 0.8926, 0.8677], ["O", 0.4454, 0.3215, 0.6732], ["In", 0.1478, 0.703, 0.6561], ["Si", 0.698, 0.2073, 0.8342], ["O", 0.1508, 0.332, 0.6227], ["O", 0.1978, 0.5261, 0.9237], ["Si", 0.6355, 0.6827, 0.8327], ["O", 0.9791, 0.9961, 0.9628], ["O", 0.3277, 0.1566, 0.9636], ["O", 0.5119, 0.5261, 0.9644], ["O", 0.4443, 0.1203, 0.9043], ["O", 0.9877, 0.165, 0.723], ["O", 0.3544, 0.0443, 0.6718], ["N", 0.6104, 0.0985, 0.8624], ["In", 0.0097, 0.1497, 0.8218], ["O", 0.1375, 0.58, 0.6954], ["O", 0.4867, 0.3142, 0.791], ["Si", 0.8451, 0.6373, 0.7], ["O", 0.1502, 0.8302, 0.6243], ["O", 0.8617, 0.19, 0.625], ["O", 0.1542, 0.5549, 0.8657], ["O", 0.8438, 0.6813, 0.7822], ["O", 0.6493, 0.7606, 0.8018], ["O", 0.8833, 0.303, 0.839], ["Si", 0.4237, 0.3354, 0.761], ["Si", 0.3395, 0.6779, 0.9327], ["N", 0.0391, 0.3093, 0.6744], ["O", 0.8471, 0.1854, 0.9671], ["O", 0.9427, 0.1627, 0.779], ["O", 0.1865, 0.5565, 0.7643], ["O", 0.3724, 0.2349, 0.8448], ["O", 0.3415, 0.6828, 0.9667], ["O", 0.8597, 0.5132, 0.7168], ["O", 0.6737, 0.8125, 0.9628], ["O", 0.0056, 0.009, 0.624], ["O", 0.0044, 0.4786, 0.9635], ["In", 0.0853, 0.9265, 0.7096], ["O", 0.041, 0.994, 0.7556], ["Si", 0.5072, 0.3443, 0.8256], ["In", 0.628, 0.4512, 0.6438], ["In", 0.9438, 0.3922, 0.8835], ["O", 0.1546, 0.3388, 0.9649], ["O", 0.5462, 0.7268, 0.8555], ["O", 0.4987, 0.5207, 0.6243], ["Si", 0.0145, 0.147, 0.6878], ["In", 0.6908, 0.698, 0.7569], ["O", 0.8368, 0.7509, 0.7228], ["In", 0.8813, 0.8405, 0.6492], ["N", 0.0649, 0.6658, 0.8136], ["O", 0.4861, 0.6821, 0.9213], ["O", 0.266, 0.456, 0.7208], ["O", 0.6459, 0.0409, 0.9142]]}, "definitions": "The barrier for holes is the channel's valence edge less the insulator's, and that for electrons is the insulator's conduction edge less the channel's. By our own rule, the glass's valence edge passes over one filled level for every 20 anions, which in oxides usually puts it 0.2 to 0.7 eV under the highest, and with nitrogen can put it further. Its conduction edge passes over up to as many empty levels that are spread over fewer than ten atoms.", "notes_on_the_results": {"known_limit": "Against 12 measured cases on GaN and SiC, ten of this method's conduction edges were within about 0.8 eV, as often high as low. MgO's was about 3 eV too low, and that of an oxide of Al and Ti 1.5 eV too high. So a change in the barrier for electrons between insulators was no better than predicting none. "}, "run_times": ["r²SCAN and HSE06 on the channel's crystal (8 atoms): 8 s on 16 vCPUs (Intel Xeon).", "melt, quench and vibrations of the glass with PET-MAD, 6 runs (118 atoms): 2,722 to 3,165 s each on 4 vCPUs (AMD EPYC).", "r²SCAN relaxation of the glass in the DFT code, 6 runs (118 atoms): 154 to 590 s each on 16 vCPUs (AMD EPYC, Intel Xeon).", "levels of the glass in the DFT code, once with HSE06 and twice with dielectric-dependent PBE0, 6 runs (118 atoms): 252 to 727 s each on 16 vCPUs (AMD EPYC).", "melt and quench of the insulator on the channel with PET-MAD, 10 runs (292 atoms): 660 to 3,371 s each on 16 vCPUs (AMD EPYC, Intel Xeon).", "r²SCAN relaxation of the stack in the DFT code, 10 runs (388 atoms): 188 to 518 s each on 16 vCPUs (AMD EPYC, Intel Xeon)."]}